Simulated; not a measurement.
{"formula": "AgZnInTe3", "space_group": "Cm", "property": "point defect", "of": {"defect": "N on Te's site", "site": ["Te", "2a", 0.1746, 0, 0.9364]}, "method": {"name": "HSE06 supercell at one k-point, with the atoms held where r²SCAN+rVV10 left them after a search in PBEsol, and corrected for its size", "program": "VASP 6.6.1, with our DFT code for the band gap and the permittivities, and pydefect 0.10.1 for the correction", "known_error": "Only two deep acceptors' levels were checked, which were 0.06 and 0.13 eV deeper than measured."}, "notes": ["The remaining notes are on the crystal's structure and ground state.", "r²SCAN+rVV10 puts Cu's and Ag's filled d levels too high, so such a compound's gap is typically 0.6 to 1.1 eV too narrow, and can close.", "With spin–orbit coupling a gap in r²SCAN+rVV10 is usually too narrow, so it needn't be nearer the real one than the gap without."], "caution": "Some of these results are doubtful; see the notes after them.", "values": {"stable_charges": null, "transition_levels": null}, "structure": {"cell": {"a": 14.823, "b": 4.45, "c": 6.367, "beta": 115.52}, "sites": [["Ag", "2a", 0, 0, 0], ["Zn", "2a", 0.3389, 0, 0.3382], ["In", "2a", 0.6688, 0, 0.6552], ["Te", "2a", 0.1746, 0, 0.9364], ["Te", "2a", 0.4945, 0, 0.2489], ["Te", "2a", 0.8377, 0, 0.5656]], "relaxed_in": "r²SCAN+rVV10", "starting_structure": "a calculated one, made by putting other elements into a structure from the Materials Project or the Crystallography Open Database and relaxing it with the learned potential PET-OMat"}, "ground_state": {"method": "r²SCAN+rVV10", "program": "our DFT code", "energy_above_hull_meV_per_atom": 14, "magnetic_order": "none"}, "notes_on_the_results": {"notes": ["Charges from +1 to −1 were calculated, in a supercell of 48 atoms whose images lie 10.9 Å apart. There, at one mean-value k-point, away from Γ, VASP relaxed ten defect structures with PBEsol, and then, with r²SCAN+rVV10, the best at each charge that the defect held. A relaxation stops, often at its first step in the second functional, once it is predicted to gain under 4 meV more in the first or 8 meV in the second, and that gain is counted. One that runs out of steps may have up to 50 meV left. The size correction (after Kumagai and Oba) uses a static permittivity of 11.3 to 12.0 by axis. Of three sites it is on the one that is lowest at a charge of −1, by 0.07 and 0.37 eV in PBEsol. Its other charges were started only there, and on another site its levels may differ.", "VASP then ran HSE06 on two of the defect's structures and on the perfect cell, with the atoms held. Those are the states that were stable in r²SCAN or might become so, and the hybrid hasn't tested any other charge. The valence-band top is the perfect cell's highest level, moved by r²SCAN's step from its k-point to the true top, and the gap of 1.0 eV is HSE06's by our DFT code. These values leave out spin–orbit coupling, which narrows the ground state's gap by 0.12 eV.", "Its levels in HSE06 aren't settled, since not every run finished soundly.", "Counting from the valence-band top, the study from r²SCAN+rVV10's energies, in the same gap, has (0/−1) shallow, about 0.029 eV from the valence-band top by a hydrogen-like model.", "These further numbers aren't settled. HSE06 has only a state at a charge of −1, and so no level."]}, "run_times": {"this_property": ["Our DFT code, r²SCAN single point, 2 runs (6 atoms): 9 s (48 k-points) and 20 s (192 k-points) on 4 vCPUs (AMD EPYC).", "Our DFT code, r²SCAN single point with band energies (6 atoms, 135 k-points, bands at 164 k-points): 15 s on 16 vCPUs (AMD EPYC).", "Our DFT code, r²SCAN single point with band energies, 2 runs (6 atoms, 135 k-points): 21 s (bands at 16 k-points) and 30 s (bands at 4 k-points) on 4 vCPUs (AMD EPYC).", "Our DFT code, HSE06 single point with band energies (6 atoms, 72 k-points, bands at 1 k-point): 72 s on 16 vCPUs (AMD EPYC).", "Our DFT code, HSE06 single point (6 atoms, 72 k-points): 63 s on 16 vCPUs (AMD EPYC).", "Our DFT code, r²SCAN DFPT Γ-point phonons, permittivity and Born charges with their ground state (6 atoms, 192 k-points, further k-points of its own for the field's response): 1.7 min on 16 vCPUs (AMD EPYC).", "pydefect, finite-size charge corrections, 10 runs: 2 to 3 s each on 4 vCPUs (AMD EPYC), summing to 25 s.", "Its runs, timed or not, include those on the perfect crystal, and the semilocal search for the defect's structures."]}}